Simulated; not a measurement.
{"formula": "Ti3Pt2Ga2", "space_group": "C2/m", "property": "a calculation that gave no result", "of": {"calculation": "small strains"}, "method": {"name": "small strains, for the crystal as relaxed in r²SCAN", "program": "The DFT code for the ground state"}, "notes": ["The remaining notes are on the crystal's structure and ground state.", "r²SCAN can give a metal moments that are too large, or that the real one lacks, and can choose the wrong order."], "caution": "The crystal's structure or ground state is in some doubt; see the notes after the results.", "structure": {"cell": {"a": 18.534, "b": 2.883, "c": 8.465, "beta": 103.5}, "sites": [["Ti", "2a", 0, 0, 0], ["Ti", "2c", 0, 0, 0.5], ["Ti", "4i", 0.2003, 0, 0.3433], ["Ti", "4i", 0.2022, 0, 0.8616], ["Pt", "4i", 0.3435, 0, 0.4219], ["Pt", "4i", 0.3569, 0, 0.9258], ["Ga", "4i", 0.4311, 0, 0.2221], ["Ga", "4i", 0.4327, 0, 0.7086]], "relaxed_in": "r²SCAN", "starting_structure": "a calculated one from the Alexandria database"}, "ground_state": {"method": "r²SCAN", "program": "dft", "energy_above_hull_meV_per_atom": 90, "magnetic_order": "antiferromagnetic", "kind_of_order_is_decided_in_this_method": false}, "notes_on_the_results": {"notes": ["A strained cell's calculation didn't finish.", "The remaining notes are on the crystal's structure and ground state.", "The crystal's relaxation began in space group Immm with 7 atoms in the primitive cell, and didn't keep that symmetry.", "The magnetic order is undecided, since the lowest states are too close to rank with confidence.", "Against the structure on which the magnetic orders were first compared, the lowest one's relaxation shifts atoms by up to 0.16 Å."]}, "run_times": {"this_calculation": ["r²SCAN relaxation in a fixed cell for the elastic constants, out of memory (28 atoms, 16×16×16 k-mesh, spin-polarised): 3.5 min on 16 vCPUs (Intel Xeon)."]}}